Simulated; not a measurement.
{"formula": "Sr3CaI8", "space_group": "R-3m", "property": "spin–orbit splittings at the band edges", "method": {"name": "r²SCAN with spin–orbit coupling", "program": "dft", "known_error": "In our tests on 11 semiconductors with no atom heavier than tellurium, r²SCAN's split-off energies were typically 5% under the measured ones (in Carrier and Wei, arXiv:cond-mat/0403409), while its gaps are usually too narrow, and its spin splittings have had only one test against measurement (Sakano et al., arXiv:1205.3005)."}, "notes": ["The bands, and so the gap, were made self-consistent with spin–orbit coupling, with no atom moved.", "The crystal has an inversion, which with time reversal keeps every level twofold, so no band's spins are split.", "The remaining notes are on the crystal's structure and ground state.", "The gap of a halide in r²SCAN+rVV10 is typically 25 to 35% too narrow, by our tests.", "With spin–orbit coupling a gap in r²SCAN+rVV10 is usually too narrow, so it needn't be nearer the real one than the gap without."], "caution": "Some of these results are doubtful; see the notes after them.", "values": {"r²SCAN_gap_without_the_coupling_eV": 3.96, "r²SCAN_gap_with_the_coupling_eV": 3.71, "valence_top_at": "Γ", "conduction_bottom_at": "Γ", "valence_spin_splitting_meV": 0, "valence_spin_splitting_coefficient_α_eV_Å": 0, "conduction_spin_splitting_meV": 0, "conduction_spin_splitting_coefficient_α_eV_Å": 0}, "structure": {"cell": {"a": 9.376, "c": 20.917}, "sites": [["Sr", "9d", 0.5, 0, 0.5], ["Ca", "3b", 0, 0, 0.5], ["I", "6c", 0, 0, 0.2535], ["I", "18h", 0.1605, 0.8395, 0.5851]], "relaxed_in": "r²SCAN+rVV10", "starting_structure": "a calculated one from the Alexandria database"}, "ground_state": {"method": "r²SCAN+rVV10", "program": "dft", "energy_above_hull_meV_per_atom": 14, "magnetic_order": "none"}, "notes_on_the_results": {"notes": ["Without the coupling, the valence edge at Γ has three levels within 326 meV. With it, the second pair of levels there lies 243 meV lower than the first, and the third 655 meV lower. The closest fit to one threefold level has a split-off energy of 477 meV. That doesn't count as a value, since levels so far apart may be unrelated, and fit by chance.", "Without the coupling, the conduction edge at Γ has three levels within 104 meV. With it, the second pair of levels there lies 103 meV higher than the first, and the third 105 meV higher. The closest fit to one threefold level has a split-off energy of 3.0 meV. That doesn't count as a value, since unrelated levels can fit so small an energy by chance.", "The remaining notes are on the crystal's structure and ground state.", "Learned potentials relaxed some other structures of this formula and put them higher, and DFT didn't calculate them, so one may still be lower."]}, "run_times": {"this_property": ["r²SCAN single point, 2 runs (12 atoms): 12 s (3×3×3 k-mesh) and 12 s (80 k-points) on 4 vCPUs (Intel Xeon).", "r²SCAN single point with band energies, 2 runs (12 atoms, 3×3×3 k-mesh): 10 s (bands at 3 k-points) and 27 s (bands at 30 k-points) on 4 vCPUs (Intel Xeon).", "r²SCAN+SOC single point with band energies (12 atoms, 3×3×3 k-mesh, with a search for the band edges over many further k-points): 30 s on 16 vCPUs (Intel Xeon).", "Together these used 12 vCPU-minutes."]}}